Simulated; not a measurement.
{"material": "amorphous Si₂Ta₂O₉ on InGaP₂", "family": "amorphous insulators on silicon, germanium and other cubic channels", "design": {"channel": "InGaP2", "host": "Ta", "guest": "Si", "share": 0.5, "nitrogen": 0}, "what": "one periodic stack of amorphous Si₂Ta₂O₉ and InGaP₂(001), with two interfaces", "formula": "Ga24In24Ta20O102P40Si20", "method": "A stack is periodic, with two abrupt interfaces on InGaP₂(001), and has no native oxide, interlayer, hydrogen or fixed charge. Both of the channel's faces end in Ga and In. The insulator has just enough extra anions to take the electrons of the faces' cut bonds. The channel is an unstrained, ordered cell of eight atoms, and not a random alloy. The insulator was melted and quenched between the faces by the learned potential PET-MAD, with every mass set to 25 u, under restraints that keep the channel whole, its back bonds free of anions, the anions apart and the film unpolarised. Then r²SCAN relaxed it for up to about eight steps at one k-point, with the channel's inner planes held, and lined up the two sides by the potentials at their atoms. The insulator's edges are medians over 6 cells of the glass alone, which PET-MAD quenched and r²SCAN relaxed. They are from PBE0 with 1/ε∞ of exact exchange, in one snapshot of PET-MAD's zero-point and 300 K vibrations. The channel's edges are HSE06's at r²SCAN's lattice, with the valence edge raised as spin–orbit coupling raises r²SCAN's. The code is our DFT code, but for the channel's lattice and spin–orbit shift and the glass's ε∞, which are VASP's.", "check_against_measurements": {"summary": "This method failed its check, against internal photoemission from one group on 12 channels and photoemission from seven groups on silicon. Between channels, a change in the insulator's conduction edge over the channel's valence edge was 0.68 eV off (root mean square), where 0.5 was allowed and predicting no change gives 0.70. A change of insulator was 0.69 eV off for electrons, against 0.64, and 0.87 for holes, against 0.92. Without silica, both were about twice as far off as predicting no change. Against internal photoemission, the conduction edges of insulators other than silica lay 0.5 eV too low on silicon, on average, and 0.5 eV too high on germanium. Barriers for holes were 0.7 eV too high on average, and Al₂O₃'s and HfO₂'s on silicon 0.9 to 2.3 eV too high. Nine of the alloy channels weren't compared, SiGe among them. The channel's gap, which the barrier for electrons subtracts, is unchecked, as are the density, the permittivity and the bonds.", "properties": {}}, "caveats": ["The potential feels no long-range field, and it sets where the ions near the interface end up, and so the interface's dipole. Melting eight pairs again in r²SCAN moved their mean barriers by up to 0.7 eV, and the standard errors leave that out.", "A stack has a gap if r²SCAN gives it over 0.3 eV at its one k-point. The others are averaged in, and the mean is unsound if they are the majority.", "By our own rule, a cell is partly crystallised if its cations' strongest Bragg peak is over half a perfect crystal's. Glassy ones have 0.15 to 0.4 of it, and some lie between.", "The hybrid's gaps of these glasses can miss those of real films by about 2 eV either way. Silica's is 9.9 eV against a measured 8.9 (Afanas'ev and Stesmans, 2000)."], "this_stack": {"electron_barrier_ev": 0.853, "hole_barrier_ev": 4.163, "r2scan_gap_at_one_k_point_ev": 1.661}, "mean_of_all_stacks": {"electron_barrier_ev": 1.655, "hole_barrier_ev": 3.36, "percent_with_a_gap": 100.0}, "partly_crystallised": false, "strongest_bragg_peak_of_the_cations": 0.194, "mean_atom_of_the_channel_faces": {"bonds_to_insulator_anions": 2.438, "bonds_to_insulator_cations": 0.188, "bonds_along_the_face": 0.0, "share_with_under_four_bonds": 0.0}, "largest_force_left_ev_angstrom": 0.115, "quench_ps": 13.8, "structure_from_learned_potential": {"lattice_angstrom": [[11.355, 0.0, 0.0], [0.0, 11.355, 0.0], [0.0, 0.0, 33.402]], "sites_fractional": [["Ga", 0.0033, 0.9646, 0.4349], ["In", 0.2697, 0.2659, 0.4249], ["Ga", 0.0448, 0.524, 0.4251], ["In", 0.2685, 0.7798, 0.4236], ["Ga", 0.4908, 0.0091, 0.4411], ["In", 0.7257, 0.2133, 0.4363], ["Ga", 0.5012, 0.5067, 0.41], ["In", 0.7533, 0.7658, 0.4129], ["P", 0.1209, 0.3762, 0.3828], ["P", 0.3918, 0.1228, 0.3854], ["P", 0.1085, 0.8692, 0.3794], ["P", 0.3881, 0.6436, 0.3756], ["P", 0.6228, 0.3611, 0.3849], ["P", 0.8922, 0.1227, 0.3918], ["P", 0.6072, 0.8884, 0.3795], ["P", 0.8973, 0.6216, 0.3845], ["Ga", 0.9969, 0.2463, 0.3433], ["In", 0.2501, 0.0034, 0.3414], ["Ga", 0.9995, 0.7474, 0.338], ["In", 0.252, 0.5039, 0.3392], ["Ga", 0.5008, 0.2462, 0.3406], ["In", 0.7581, 0.0088, 0.3423], ["Ga", 0.5109, 0.7599, 0.3366], ["In", 0.7528, 0.4957, 0.3417], ["P", 0.1144, 0.125, 0.2974], ["P", 0.3856, 0.375, 0.2974], ["P", 0.1144, 0.625, 0.2974], ["P", 0.3856, 0.875, 0.2974], ["P", 0.6144, 0.125, 0.2974], ["P", 0.8856, 0.375, 0.2974], ["P", 0.6144, 0.625, 0.2974], ["P", 0.8856, 0.875, 0.2974], ["Ga", 0.0, 0.0, 0.255], ["In", 0.25, 0.25, 0.255], ["Ga", 0.0, 0.5, 0.255], ["In", 0.25, 0.75, 0.255], ["Ga", 0.5, 0.0, 0.255], ["In", 0.75, 0.25, 0.255], ["Ga", 0.5, 0.5, 0.255], ["In", 0.75, 0.75, 0.255], ["P", 0.1144, 0.375, 0.2125], ["P", 0.3856, 0.125, 0.2125], ["P", 0.1144, 0.875, 0.2125], ["P", 0.3856, 0.625, 0.2125], ["P", 0.6144, 0.375, 0.2125], ["P", 0.8856, 0.125, 0.2125], ["P", 0.6144, 0.875, 0.2125], ["P", 0.8856, 0.625, 0.2125], ["Ga", 0.0, 0.25, 0.17], ["In", 0.25, 0.0, 0.17], ["Ga", 0.0, 0.75, 0.17], ["In", 0.25, 0.5, 0.17], ["Ga", 0.5, 0.25, 0.17], ["In", 0.75, 0.0, 0.17], ["Ga", 0.5, 0.75, 0.17], ["In", 0.75, 0.5, 0.17], ["P", 0.1144, 0.125, 0.1275], ["P", 0.3856, 0.375, 0.1275], ["P", 0.1144, 0.625, 0.1275], ["P", 0.3856, 0.875, 0.1275], ["P", 0.6144, 0.125, 0.1275], ["P", 0.8856, 0.375, 0.1275], ["P", 0.6144, 0.625, 0.1275], ["P", 0.8856, 0.875, 0.1275], ["Ga", 0.992, 0.0068, 0.0871], ["In", 0.2514, 0.2496, 0.0854], ["Ga", 0.9957, 0.5042, 0.0877], ["In", 0.2491, 0.751, 0.0835], ["Ga", 0.5053, 0.998, 0.0851], ["In", 0.7465, 0.2471, 0.0822], ["Ga", 0.5037, 0.4963, 0.0843], ["In", 0.7514, 0.7463, 0.0822], ["P", 0.109, 0.3824, 0.0479], ["P", 0.3863, 0.1206, 0.0452], ["P", 0.1095, 0.8891, 0.0477], ["P", 0.3803, 0.6102, 0.0425], ["P", 0.611, 0.3742, 0.0364], ["P", 0.8759, 0.1104, 0.0406], ["P", 0.6221, 0.8801, 0.0397], ["P", 0.893, 0.6163, 0.0403], ["Ga", 0.0002, 0.2485, 0.0103], ["In", 0.2337, 0.0096, 0.0006], ["Ga", 0.0104, 0.7622, 0.0036], ["In", 0.2271, 0.5016, 0.9989], ["Ga", 0.4633, 0.2574, 0.9989], ["In", 0.7819, 0.9559, 0.9852], ["Ga", 0.4746, 0.7668, 0.009], ["In", 0.7805, 0.4713, 0.9963], ["O", 0.4938, 0.5595, 0.7691], ["O", 0.4059, 0.8975, 0.7584], ["O", 0.203, 0.5931, 0.6046], ["O", 0.1601, 0.2291, 0.8376], ["O", 0.2267, 0.4488, 0.4988], ["O", 0.965, 0.6297, 0.73], ["O", 0.8159, 0.0966, 0.9451], ["O", 0.7755, 0.5458, 0.8636], ["O", 0.959, 0.5179, 0.8031], ["O", 0.7773, 0.6961, 0.5839], ["O", 0.0819, 0.7107, 0.792], ["Ta", 0.2243, 0.0374, 0.4927], ["Ta", 0.3604, 0.8198, 0.7025], ["O", 0.9084, 0.4491, 0.6852], ["O", 0.0426, 0.0249, 0.6939], ["Ta", 0.5326, 0.7177, 0.4804], ["O", 0.7309, 0.2817, 0.8999], ["Ta", 0.5617, 0.2873, 0.896], ["O", 0.6506, 0.7683, 0.7686], ["O", 0.1734, 0.9229, 0.4555], ["O", 0.1237, 0.1845, 0.9807], ["O", 0.1667, 0.9034, 0.9469], ["O", 0.0039, 0.4828, 0.4756], ["O", 0.3668, 0.8735, 0.9015], ["O", 0.1135, 0.7978, 0.5829], ["Ta", 0.8734, 0.2286, 0.9219], ["O", 0.2061, 0.2478, 0.9099], ["Si", 0.7301, 0.6955, 0.6291], ["O", 0.3068, 0.6997, 0.6685], ["O", 0.8255, 0.9575, 0.6817], ["O", 0.1649, 0.4601, 0.8668], ["O", 0.7415, 0.294, 0.4924], ["Si", 0.3031, 0.949, 0.8655], ["Si", 0.8634, 0.5762, 0.7009], ["O", 0.7448, 0.5352, 0.9416], ["O", 0.3968, 0.0312, 0.8419], ["O", 0.5594, 0.1189, 0.6417], ["O", 0.2916, 0.3304, 0.7799], ["O", 0.3392, 0.8519, 0.9974], ["O", 0.633, 0.2544, 0.5752], ["O", 0.5301, 0.2488, 0.9473], ["Si", 0.537, 0.5043, 0.6452], ["O", 0.7491, 0.5618, 0.7302], ["O", 0.15, 0.5163, 0.7589], ["O", 0.4074, 0.2249, 0.6042], ["O", 0.8637, 0.3746, 0.5898], ["O", 0.5385, 0.5366, 0.6921], ["O", 0.8278, 0.6898, 0.5107], ["O", 0.2132, 0.0262, 0.6234], ["Ta", 0.6766, 0.9846, 0.6567], ["O", 0.33, 0.1953, 0.6825], ["Ta", 0.273, 0.3566, 0.8393], ["Si", 0.7356, 0.63, 0.5428], ["O", 0.3747, 0.4346, 0.4406], ["O", 0.5208, 0.7643, 0.7087], ["O", 0.8772, 0.1806, 0.5451], ["Si", 0.1343, 0.1591, 0.8796], ["O", 0.6393, 0.5871, 0.6274], ["O", 0.3999, 0.9455, 0.6712], ["Si", 0.0006, 0.3479, 0.6707], ["O", 0.8987, 0.8273, 0.9737], ["O", 0.1955, 0.1267, 0.7433], ["Ta", 0.3198, 0.5197, 0.7636], ["Ta", 0.2565, 0.9031, 0.5784], ["O", 0.3807, 0.059, 0.4789], ["O", 0.7337, 0.4879, 0.5405], ["O", 0.2408, 0.6594, 0.9073], ["Ta", 0.2525, 0.2765, 0.7223], ["Si", 0.6783, 0.5528, 0.9005], ["O", 0.1959, 0.6031, 0.4415], ["O", 0.3253, 0.109, 0.9576], ["O", 0.9332, 0.2234, 0.6645], ["O", 0.601, 0.6739, 0.5307], ["O", 0.3884, 0.6262, 0.4849], ["Si", 0.1002, 0.6571, 0.578], ["Ta", 0.5697, 0.9079, 0.7568], ["O", 0.0609, 0.3865, 0.6292], ["Ta", 0.1994, 0.8191, 0.7814], ["O", 0.0891, 0.947, 0.7747], ["O", 0.9769, 0.0167, 0.6012], ["Si", 0.1514, 0.5493, 0.906], ["O", 0.9995, 0.1479, 0.8941], ["O", 0.9012, 0.3211, 0.9696], ["Ta", 0.5969, 0.6285, 0.735], ["Si", 0.1266, 0.0087, 0.7318], ["O", 0.4053, 0.9881, 0.5902], ["Si", 0.5395, 0.0296, 0.8434], ["O", 0.6217, 0.6828, 0.8944], ["O", 0.4526, 0.7281, 0.9526], ["O", 0.8896, 0.8489, 0.4533], ["O", 0.2912, 0.893, 0.5256], ["O", 0.6332, 0.0682, 0.4502], ["O", 0.9368, 0.3608, 0.8807], ["Si", 0.2441, 0.2243, 0.9563], ["O", 0.0182, 0.6026, 0.894], ["O", 0.8251, 0.6664, 0.6649], ["Ta", 0.5439, 0.8169, 0.9129], ["O", 0.0548, 0.4026, 0.5489], ["O", 0.6383, 0.895, 0.9461], ["O", 0.6168, 0.9909, 0.7113], ["O", 0.154, 0.6889, 0.9831], ["Si", 0.8148, 0.8254, 0.4949], ["O", 0.851, 0.9183, 0.5298], ["O", 0.3467, 0.7673, 0.5965], ["O", 0.5831, 0.1494, 0.8631], ["O", 0.1064, 0.3258, 0.7027], ["O", 0.2968, 0.6975, 0.7532], ["O", 0.985, 0.5816, 0.5933], ["Ta", 0.3622, 0.0837, 0.6339], ["Si", 0.3211, 0.65, 0.6223], ["Ta", 0.2627, 0.7796, 0.9497], ["O", 0.3206, 0.3301, 0.9788], ["O", 0.1394, 0.0386, 0.5464], ["O", 0.1917, 0.0287, 0.8767], ["O", 0.1109, 0.6224, 0.5307], ["O", 0.4066, 0.3094, 0.8664], ["O", 0.5938, 0.6173, 0.442], ["O", 0.3358, 0.4264, 0.716], ["Si", 0.9901, 0.4375, 0.5907], ["O", 0.6701, 0.8271, 0.6374], ["Si", 0.2971, 0.529, 0.4673], ["O", 0.3281, 0.51, 0.8192], ["Ta", 0.7621, 0.3182, 0.5465], ["O", 0.5765, 0.4551, 0.8922], ["O", 0.5935, 0.0166, 0.7979], ["Si", 0.546, 0.2438, 0.6144], ["Ta", 0.9328, 0.505, 0.8597], ["Ta", 0.9283, 0.0613, 0.6517], ["O", 0.1503, 0.4703, 0.9451], ["O", 0.4458, 0.841, 0.4531], ["Ta", 0.9627, 0.0433, 0.5409], ["O", 0.4176, 0.5457, 0.6232], ["O", 0.5762, 0.91, 0.8655], ["O", 0.1867, 0.186, 0.4714], ["O", 0.2098, 0.8889, 0.7213], ["Si", 0.0939, 0.489, 0.5128], ["O", 0.5647, 0.366, 0.6389], ["O", 0.7715, 0.0844, 0.6263], ["O", 0.6792, 0.8212, 0.4762], ["O", 0.0025, 0.0425, 0.4856], ["Si", 0.0348, 0.5897, 0.7701], ["O", 0.2584, 0.8515, 0.8316]]}, "structure_after_r2scan": {"lattice_angstrom": [[11.355, 0.0, 0.0], [0.0, 11.355, 0.0], [0.0, 0.0, 33.402]], "sites_fractional": [["Ga", 0.0033, 0.9719, 0.4329], ["In", 0.2712, 0.2749, 0.4252], ["Ga", 0.0438, 0.5283, 0.4246], ["In", 0.2665, 0.785, 0.4232], ["Ga", 0.4904, 0.0154, 0.4413], ["In", 0.7235, 0.2177, 0.4353], ["Ga", 0.5002, 0.5114, 0.4107], ["In", 0.7533, 0.7692, 0.4126], ["P", 0.12, 0.3793, 0.3829], ["P", 0.3904, 0.1273, 0.3864], ["P", 0.1066, 0.8703, 0.3788], ["P", 0.3877, 0.6475, 0.3759], ["P", 0.6199, 0.3643, 0.3851], ["P", 0.8919, 0.1272, 0.3915], ["P", 0.6068, 0.891, 0.3794], ["P", 0.8961, 0.6245, 0.3845], ["Ga", 0.998, 0.2481, 0.3425], ["In", 0.2511, 0.0044, 0.3414], ["Ga", 0.9987, 0.7473, 0.3374], ["In", 0.253, 0.5052, 0.3392], ["Ga", 0.5003, 0.2473, 0.3403], ["In", 0.7589, 0.0096, 0.342], ["Ga", 0.5122, 0.7611, 0.3364], ["In", 0.7524, 0.4969, 0.3416], ["P", 0.1144, 0.125, 0.2974], ["P", 0.3856, 0.375, 0.2974], ["P", 0.1144, 0.625, 0.2974], ["P", 0.3856, 0.875, 0.2974], ["P", 0.6144, 0.125, 0.2974], ["P", 0.8856, 0.375, 0.2974], ["P", 0.6144, 0.625, 0.2974], ["P", 0.8856, 0.875, 0.2974], ["Ga", 0.0, 0.0, 0.255], ["In", 0.25, 0.25, 0.255], ["Ga", 0.0, 0.5, 0.255], ["In", 0.25, 0.75, 0.255], ["Ga", 0.5, 0.0, 0.255], ["In", 0.75, 0.25, 0.255], ["Ga", 0.5, 0.5, 0.255], ["In", 0.75, 0.75, 0.255], ["P", 0.1144, 0.375, 0.2125], ["P", 0.3856, 0.125, 0.2125], ["P", 0.1144, 0.875, 0.2125], ["P", 0.3856, 0.625, 0.2125], ["P", 0.6144, 0.375, 0.2125], ["P", 0.8856, 0.125, 0.2125], ["P", 0.6144, 0.875, 0.2125], ["P", 0.8856, 0.625, 0.2125], ["Ga", 0.0, 0.25, 0.17], ["In", 0.25, 0.0, 0.17], ["Ga", 0.0, 0.75, 0.17], ["In", 0.25, 0.5, 0.17], ["Ga", 0.5, 0.25, 0.17], ["In", 0.75, 0.0, 0.17], ["Ga", 0.5, 0.75, 0.17], ["In", 0.75, 0.5, 0.17], ["P", 0.1144, 0.125, 0.1275], ["P", 0.3856, 0.375, 0.1275], ["P", 0.1144, 0.625, 0.1275], ["P", 0.3856, 0.875, 0.1275], ["P", 0.6144, 0.125, 0.1275], ["P", 0.8856, 0.375, 0.1275], ["P", 0.6144, 0.625, 0.1275], ["P", 0.8856, 0.875, 0.1275], ["Ga", 0.9913, 0.0071, 0.0871], ["In", 0.2505, 0.2505, 0.0856], ["Ga", 0.9947, 0.5046, 0.0877], ["In", 0.2486, 0.7518, 0.0837], ["Ga", 0.5042, 0.999, 0.085], ["In", 0.7453, 0.2488, 0.0822], ["Ga", 0.5031, 0.4968, 0.0841], ["In", 0.7501, 0.7475, 0.0824], ["P", 0.1082, 0.3832, 0.0477], ["P", 0.3856, 0.1225, 0.0448], ["P", 0.1089, 0.89, 0.0475], ["P", 0.3791, 0.6108, 0.042], ["P", 0.6093, 0.3744, 0.0358], ["P", 0.8742, 0.1111, 0.0406], ["P", 0.6195, 0.8805, 0.0393], ["P", 0.8917, 0.6175, 0.0402], ["Ga", 0.998, 0.2499, 0.0103], ["In", 0.2328, 0.0134, 0.0005], ["Ga", 0.007, 0.7643, 0.004], ["In", 0.2242, 0.5043, 0.9986], ["Ga", 0.4587, 0.2606, 0.9981], ["In", 0.7784, 0.9576, 0.986], ["Ga", 0.4711, 0.7678, 0.0081], ["In", 0.7773, 0.4736, 0.9961], ["O", 0.4822, 0.5614, 0.7672], ["O", 0.4031, 0.903, 0.7565], ["O", 0.1929, 0.5989, 0.6043], ["O", 0.1523, 0.2341, 0.8368], ["O", 0.2246, 0.4595, 0.5004], ["O", 0.9481, 0.6348, 0.7297], ["O", 0.8124, 0.099, 0.9456], ["O", 0.7749, 0.5541, 0.8643], ["O", 0.954, 0.5195, 0.8022], ["O", 0.7743, 0.7012, 0.5833], ["O", 0.0699, 0.7155, 0.7905], ["Ta", 0.2252, 0.0464, 0.492], ["Ta", 0.3531, 0.8244, 0.7016], ["O", 0.8991, 0.4504, 0.6854], ["O", 0.0348, 0.0302, 0.6934], ["Ta", 0.5305, 0.7255, 0.4801], ["O", 0.7254, 0.2827, 0.9003], ["Ta", 0.5573, 0.2948, 0.8944], ["O", 0.6426, 0.7697, 0.7669], ["O", 0.1753, 0.937, 0.4537], ["O", 0.1206, 0.1855, 0.9801], ["O", 0.1628, 0.9074, 0.9466], ["O", 0.002, 0.4869, 0.4752], ["O", 0.3616, 0.8781, 0.8999], ["O", 0.1048, 0.804, 0.5834], ["Ta", 0.8689, 0.2301, 0.9222], ["O", 0.2018, 0.251, 0.9091], ["Si", 0.7195, 0.6969, 0.6274], ["O", 0.298, 0.7033, 0.6682], ["O", 0.8188, 0.9581, 0.679], ["O", 0.1565, 0.4656, 0.8665], ["O", 0.7377, 0.2996, 0.4918], ["Si", 0.2979, 0.9521, 0.8639], ["Si", 0.8495, 0.576, 0.7008], ["O", 0.7319, 0.5413, 0.9424], ["O", 0.3913, 0.0327, 0.8394], ["O", 0.5533, 0.1236, 0.6394], ["O", 0.2804, 0.3386, 0.7785], ["O", 0.3361, 0.855, 0.9969], ["O", 0.6265, 0.262, 0.5739], ["O", 0.5221, 0.2583, 0.9455], ["Si", 0.5275, 0.509, 0.643], ["O", 0.7365, 0.5565, 0.7303], ["O", 0.1387, 0.5249, 0.7545], ["O", 0.4006, 0.2298, 0.6024], ["O", 0.8572, 0.3799, 0.5898], ["O", 0.5313, 0.5453, 0.6896], ["O", 0.8274, 0.6981, 0.5101], ["O", 0.2067, 0.0316, 0.622], ["Ta", 0.6699, 0.9868, 0.6548], ["O", 0.3218, 0.1988, 0.6809], ["Ta", 0.2638, 0.3624, 0.8387], ["Si", 0.734, 0.6375, 0.5415], ["O", 0.3735, 0.4417, 0.4421], ["O", 0.5131, 0.7689, 0.7075], ["O", 0.8751, 0.1893, 0.5444], ["Si", 0.129, 0.1632, 0.8788], ["O", 0.6285, 0.589, 0.623], ["O", 0.3913, 0.9502, 0.67], ["Si", 0.992, 0.3517, 0.6699], ["O", 0.8954, 0.8292, 0.9737], ["O", 0.1899, 0.1314, 0.7433], ["Ta", 0.3075, 0.5249, 0.7617], ["Ta", 0.248, 0.9066, 0.5771], ["O", 0.3829, 0.0642, 0.4812], ["O", 0.7342, 0.4954, 0.5393], ["O", 0.2357, 0.6634, 0.9067], ["Ta", 0.2449, 0.2802, 0.7206], ["Si", 0.6739, 0.56, 0.8999], ["O", 0.1938, 0.6098, 0.442], ["O", 0.3232, 0.112, 0.9563], ["O", 0.9255, 0.2275, 0.6631], ["O", 0.5996, 0.6812, 0.5305], ["O", 0.3861, 0.6347, 0.4858], ["Si", 0.0903, 0.6634, 0.5778], ["Ta", 0.5661, 0.912, 0.7548], ["O", 0.0536, 0.3937, 0.6291], ["Ta", 0.1875, 0.8239, 0.7804], ["O", 0.0787, 0.9529, 0.7736], ["O", 0.9723, 0.0216, 0.6], ["Si", 0.1453, 0.5545, 0.9061], ["O", 0.9951, 0.1505, 0.8936], ["O", 0.8968, 0.3229, 0.9696], ["Ta", 0.5876, 0.6309, 0.7342], ["Si", 0.1191, 0.0147, 0.7312], ["O", 0.3987, 0.991, 0.5889], ["Si", 0.5343, 0.0356, 0.8418], ["O", 0.6169, 0.6896, 0.8933], ["O", 0.4478, 0.7322, 0.9514], ["O", 0.8898, 0.8557, 0.4527], ["O", 0.2818, 0.8939, 0.5247], ["O", 0.6312, 0.0763, 0.4527], ["O", 0.9302, 0.3645, 0.8806], ["Si", 0.2403, 0.2263, 0.9556], ["O", 0.0116, 0.6061, 0.8947], ["O", 0.8082, 0.6647, 0.6649], ["Ta", 0.5391, 0.8234, 0.9124], ["O", 0.0499, 0.4112, 0.549], ["O", 0.6324, 0.8997, 0.9463], ["O", 0.6124, 0.9971, 0.7094], ["O", 0.1508, 0.6918, 0.9829], ["Si", 0.8135, 0.8335, 0.4938], ["O", 0.8488, 0.9265, 0.529], ["O", 0.3387, 0.7719, 0.5964], ["O", 0.5736, 0.1599, 0.8595], ["O", 0.0976, 0.3284, 0.702], ["O", 0.2868, 0.7049, 0.752], ["O", 0.976, 0.5881, 0.5937], ["Ta", 0.3559, 0.0885, 0.6318], ["Si", 0.3117, 0.6544, 0.6217], ["Ta", 0.2575, 0.7831, 0.9497], ["O", 0.3152, 0.3323, 0.9787], ["O", 0.1364, 0.0451, 0.5454], ["O", 0.1877, 0.0334, 0.8752], ["O", 0.1008, 0.6307, 0.5306], ["O", 0.3994, 0.3207, 0.8647], ["O", 0.5918, 0.623, 0.4425], ["O", 0.3286, 0.4296, 0.7146], ["Si", 0.9827, 0.4441, 0.5904], ["O", 0.66, 0.8283, 0.636], ["Si", 0.2953, 0.5374, 0.468], ["O", 0.3116, 0.5181, 0.8171], ["Ta", 0.7574, 0.3248, 0.5453], ["O", 0.5748, 0.4612, 0.8891], ["O", 0.5892, 0.0186, 0.7965], ["Si", 0.5392, 0.249, 0.6126], ["Ta", 0.9302, 0.5081, 0.8594], ["Ta", 0.9222, 0.0653, 0.6498], ["O", 0.1463, 0.4734, 0.9447], ["O", 0.444, 0.8483, 0.4528], ["Ta", 0.96, 0.0518, 0.5386], ["O", 0.4063, 0.5488, 0.6221], ["O", 0.5739, 0.921, 0.866], ["O", 0.1882, 0.1958, 0.472], ["O", 0.2034, 0.8954, 0.7213], ["Si", 0.09, 0.4966, 0.5126], ["O", 0.5544, 0.3698, 0.6384], ["O", 0.7654, 0.0887, 0.6251], ["O", 0.6779, 0.8288, 0.4758], ["O", 0.999, 0.0512, 0.4842], ["Si", 0.0234, 0.5942, 0.7686], ["O", 0.2495, 0.8548, 0.8304]]}, "definitions": "The barrier for holes is the channel's valence edge less the insulator's, and that for electrons is the insulator's conduction edge less the channel's. By our own rule, the glass's valence edge passes over one filled level for every 20 anions, which in oxides usually puts it 0.2 to 0.7 eV under the highest, and with nitrogen can put it further. Its conduction edge passes over up to as many empty levels that are spread over fewer than ten atoms.", "run_times": ["r²SCAN and HSE06 on the channel's crystal in our DFT code (8 atoms): 85 s on 16 vCPUs (Intel Xeon).", "melt, quench and vibrations of the glass with PET-MAD, 6 runs (104 atoms): 1,718 to 2,191 s each on 4 vCPUs (AMD EPYC).", "r²SCAN relaxation of the glass in our DFT code, 6 runs (104 atoms): 182 to 539 s each on 16 vCPUs (AMD EPYC, Intel Xeon).", "levels of the glass in our DFT code, once with HSE06 and twice with dielectric-dependent PBE0, 6 runs (104 atoms): 229 to 577 s each on 16 vCPUs (AMD EPYC, Intel Xeon).", "melt and quench of the insulator on the channel with PET-MAD, 10 runs (230 atoms): 535 to 1,407 s each on 16 vCPUs (AMD EPYC, Intel Xeon).", "r²SCAN relaxation of the stack in our DFT code, 10 runs (230 atoms): 149 to 795 s each on 16 vCPUs (AMD EPYC, Intel Xeon)."]}